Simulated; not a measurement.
{"formula": "SrSn2Bi", "space_group": "P4/mmm", "property": "relaxed structure and formation energy", "method": {"name": "r²SCAN+rVV10", "program": "dft"}, "notes": ["A learned potential took the relaxation's first steps, and DFT finished it. No distortion of lower symmetry was looked for, except any that an order of spins or orbitals brings, so the crystal may be unstable against one.", "The values with spin–orbit coupling rest on a further run, with no atom moved. All the others leave it out.", "The hull is built from a list of measured and predicted phases of these elements, in the same method. Most of those were relaxed by a learned potential and then loosely by DFT, which in a few left the potential's cell as it was.", "Without spin–orbit coupling, which lowers free atoms of Tl, Pb, Bi and Po, the cohesive energy is too high.", "The states at the Fermi level are averaged over about 0.1 eV.", "The formation energy is relative to fcc Sr (ferromagnetic in r²SCAN+rVV10, unlike the real metal; the moments lower that metal by about 8 meV per Sr atom), grey Sn and rhombohedral Bi.", "Our list of phases has no other structure of this formula, so none was compared."], "structure": {"cell": {"a": 4.809, "c": 5.078}, "sites": [["Sr", "1a", 0, 0, 0], ["Sn", "2e", 0, 0.5, 0.5], ["Bi", "1c", 0.5, 0.5, 0]], "relaxed_in": "r²SCAN+rVV10", "before_relaxation": {"source": "a calculated one from the Alexandria database", "space_group": "P4/mmm", "cell": {"a": 4.876, "c": 5.114}, "sites": [["Sr", "1a", 0, 0, 0], ["Sn", "2e", 0, 0.5, 0.5], ["Bi", "1c", 0.5, 0.5, 0]]}}, "values": {"formation_energy_eV_per_atom": -0.435, "energy_above_hull_meV_per_atom": 78, "cohesive_energy_eV_per_atom": 3.29, "band_gap_eV": 0.0, "states_at_fermi_level_per_eV_per_atom": 0.63, "unenhanced_sommerfeld_coefficient_mJ_per_K2_per_mol_of_atoms": 1.49, "density_g_per_cm3": 7.55, "volume_Å3_per_atom": 29.36, "magnetic_order": "none", "formation_energy_with_spin_orbit_eV_per_atom": -0.44, "band_gap_with_spin_orbit_eV": 0.0, "states_at_fermi_level_with_spin_orbit_per_eV_per_atom": 0.64, "dimensions_of_bonding": 3, "is_polar": false, "nearest_neighbours_Å": {"Sn–Sn": 3.4, "Sr–Bi": 3.4}, "neighbours": {"Sr": "4 Bi at 3.40 Å and 8 Sn at 3.50 Å [cuboctahedron]", "Sn": "4 Sn at 3.40 Å, 4 Sr at 3.50 Å and 4 Bi at 3.50 Å", "Bi": "4 Sr at 3.40 Å and 8 Sn at 3.50 Å [cuboctahedron]"}, "lowest_mixture_of_other_formulas": [{"formula": "Sr2Bi3", "space_group": "Pnna", "share_of_atoms": 0.417, "formation_energy_eV_per_atom": -0.855, "structure_is_from": "the Materials Project"}, {"formula": "Sn", "share_of_atoms": 0.333}, {"formula": "SrSn2", "space_group": "P6_3mc", "share_of_atoms": 0.25, "formation_energy_eV_per_atom": -0.627, "structure_is_by_analogy": true}], "energy_above_that_mixture_meV_per_atom": 78}, "notes_on_the_results": {"notes": ["The relaxed crystal is itself among the listed phases, one from Alexandria.", "No moments survive from a start with parallel spins."], "on_the_method": {"known_error": "On compounds with a large volume per atom in our tests, it missed measured formation enthalpies by 0.06 eV per atom and volumes by 1.7% on average. Its competing phases and elements may have used any of our builds. Put on one zero, their energies agreed within 0.13 meV per atom in nine of ten, but about one magnetic run in fifty ended in another state."}}, "run_times": {"relaxation_and_ground_state": ["The learned potential PET-MAD, first guess at the structure, which DFT may not use (4 atoms): 16 s on 4 vCPUs (AMD EPYC).", "r²SCAN+rVV10 single point, 3 runs (4 atoms): from 7 s (5×5×5 k-mesh, spin-polarised) to 10 s (250 k-points, spin-polarised, light settings) on 4 vCPUs (AMD EPYC), summing to 24 s.", "r²SCAN+rVV10 relaxation (4 atoms, 320 k-points, 4 steps): 8 s on 4 vCPUs (AMD EPYC).", "r²SCAN+rVV10 relaxation (4 atoms, 1,764 k-points, 5 steps): 14 s on 16 vCPUs (AMD EPYC).", "r²SCAN+rVV10 single point with band energies (4 atoms, 360 k-points, bands at 193 k-points): 12 s on 4 vCPUs (AMD EPYC).", "r²SCAN+rVV10 single point with density of states (4 atoms, 1,296 k-points): 20 s on 4 vCPUs (AMD EPYC).", "r²SCAN+rVV10+SOC single point with density of states (4 atoms, 1,296 k-points): 18 s on 16 vCPUs (AMD EPYC).", "Together these used 14 vCPU-minutes."]}}